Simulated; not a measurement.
{"formula": "Pb2As3O6Br", "space_group": "P2_1/m", "property": "orbital make-up of the electronic states", "method": {"name": "r²SCAN, with Löwdin's projections of the states", "program": "our DFT code", "known_error": "In our tests on 61 crystals, our DFT code and VASP agreed within 0.05 eV on a centre and 1 point on a share nine times in ten, but another choice of orbitals often changes a share by 10 to 60% of itself, and typically moves a centre by 0.1 eV, or by 0.3 for an early metal's d and 0.7 for a metal's p."}, "notes": ["Our DFT code projects the states on free atoms' orbitals, made orthogonal by Löwdin's method, and our own script averages over energy, so counts and shares are approximate.", "A shell's centre is the mean energy of the middle 80% of its filled states, over all its element's atoms, and its marks are the means around their 10% and 90% points. Its count includes its share of the bonds, so a formally empty shell has one too.", "What a shell has below the lowest energy that is counted, as in the 2s bands of N, O and F, is left out, so its count can be short.", "Energies are from the valence-band top, and states are counted down to −12 eV, or −17 for Pb 6s and As 4s. A shell may have gaps between its marks, so its centre is a mean and needn't be a level. Weight in a distant band can pull a mark far out, and the centre too.", "The shares of the highest filled and the lowest empty state are means over any states that are degenerate with them. Those within 0.3 eV can differ, since a flatter band nearby can outweigh that state.", "The rest of the states lies in shells that aren't named, such as most elements' outer s, or in no orbital, as between the atoms.", "These states are calculated without spin–orbit coupling, which would split Br 4p and Pb 6p.", "The remaining notes are on the crystal's structure and ground state.", "The gap in r²SCAN is typically 20 to 30% too narrow, by our tests.", "With spin–orbit coupling a gap in r²SCAN is usually too narrow, so it needn't be nearer the real one than the gap without."], "structure": {"cell": {"a": 8.344, "b": 5.378, "c": 10.776, "beta": 107.48}, "sites": [["Pb", "2e", 0.0315, 0.25, 0.221], ["Pb", "2e", 0.157, 0.25, 0.6076], ["As", "2e", 0.6002, 0.25, 0.1845], ["As", "2e", 0.6037, 0.25, 0.8352], ["As", "2e", 0.7346, 0.25, 0.5831], ["O", "2e", 0.7655, 0.25, 0.7597], ["O", "2e", 0.7998, 0.25, 0.2977], ["O", "4f", 0.1185, 0.509, 0.4087], ["O", "4f", 0.4809, 0.0032, 0.7368], ["Br", "2e", 0.1919, 0.25, 0.9236]], "relaxed_in": "r²SCAN", "starting_structure": "a calculated one from the Materials Project"}, "values": {"filled_shells": {"Pb 6s": {"electrons_per_atom": 1.9, "centre_eV": -5.63, "lower_mark_eV": -7.6, "upper_mark_eV": -0.8}, "Pb 6p": {"electrons_per_atom": 1.0, "centre_eV": -2.86, "lower_mark_eV": -5.2, "upper_mark_eV": -1.0}, "As 4s": {"electrons_per_atom": 1.4, "centre_eV": -7.07, "lower_mark_eV": -10.9, "upper_mark_eV": -0.6}, "As 4p": {"electrons_per_atom": 1.7, "centre_eV": -3.84, "lower_mark_eV": -6.5, "upper_mark_eV": -0.7}, "O 2p": {"electrons_per_atom": 4.9, "centre_eV": -3.28, "lower_mark_eV": -7.3, "upper_mark_eV": -1.0}, "Br 4p": {"electrons_per_atom": 5.5, "centre_eV": -1.08, "lower_mark_eV": -2.4, "upper_mark_eV": -0.4}}, "shares_within_0.3_eV_of_the_valence_band_top_percent": {"O 2p": 42, "Br 4p": 25, "As 4s": 12, "As 4p": 11, "Pb 6s": 6, "Pb 6p": 3, "the rest": 2}, "shares_within_0.3_eV_of_the_conduction_band_bottom_percent": {"Pb 6p": 52, "As 4p": 21, "O 2p": 10, "As 4s": 1, "Br 4p": 1, "Pb 6s": 1, "the rest": 13}, "shares_of_the_highest_filled_state_percent": {"O 2p": 49, "Br 4p": 15, "As 4s": 15, "As 4p": 11, "Pb 6s": 6, "Pb 6p": 2, "the rest": 2}, "shares_of_the_lowest_empty_state_percent": {"Pb 6p": 53, "As 4p": 24, "O 2p": 7, "As 4s": 2, "Pb 6s": 1, "the rest": 14}}, "ground_state": {"method": "r²SCAN", "program": "our DFT code", "energy_above_hull_meV_per_atom": 0, "magnetic_order": "none"}, "run_times": {"this_property": ["Our DFT code, r²SCAN single point with density of states (24 atoms, 60 k-points, 462-point k-mesh for the density of states): 69 s on 16 vCPUs (AMD EPYC)."]}}